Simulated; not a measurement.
{"step": "MoBr* + H* → Mo* + HBr*", "face": "Mo(321)", "about": "Part of a network of reactions for the thermal atomic layer deposition of Mo on itself. The slab was cut from the crystal at rev-vdW-DF2's lattice (a = 3.149 Å), and is 8.2 Å thick, with its lowest 45% of atoms held. It has narrow (110) terraces, between close-packed steps. In rev-vdW-DF2's tests of this slab with Cl, CO and an adatom, a finer k-mesh than the energies' moved an energy of adsorption by up to 0.02 eV (0.9%), a wider cell (where the site was the same) by 0.010 eV (0.5%), and more held layers by 0.007 eV (0.4%), where the percentages are of those energies' mean size.", "method": "Plane-wave PAW DFT in our DFT code. rev-vdW-DF2 made the structures and vibrations, from starts that learned potentials proposed, and r²SCAN+rVV10, optB88-vdW and RPBE are single points on those structures. optB88-vdW is close kin to rev-vdW-DF2, so their agreement shows little, and RPBE has no dispersion, so it binds large fragments too weakly. A star marks what is adsorbed. Each fragment is alone in its cell on a clean face, where a film that grows is crowded and rough. Energies are electronic, with no zero-point energy unless they say so. The slab is Mo66, with its lowest 30 atoms held, in a cell of 1.11 nm² by 25 Å, with a dipole correction. Its k-mesh is 2×2 shifted for structures and 3×3 for energies, which are extrapolated from a Gaussian smearing of 0.2 eV. Each energy had a search for lower electronic states. rev-vdW-DF2's also tested for a magnet, and the other methods have spin only where it found one. Wavenumbers are with the slab held still, so by the reduced mass the stretch of a bond to one of its atoms is too low, by up to about half where that atom is much the lighter. Reactants and products are each at their lowest found, and apart, from runs that aren't among those timed here. Atoms count as bonded within 1.22 times the sum of their covalent radii plus 0.1 Å, and hollows of different stacking aren't told apart.", "search": "The learned potential PET-MAD began 36 scans and 80 guesses with the bonds half made, and refined the lowest. A second search began from a low pose of MoBr* that DFT had relaxed. DFT tried 1 of the lowest paths, and a lower one may exist. Moves between sites and conformers are taken to be faster than the step. One calculator jumped between all these structures, which is the likely cause of any warning on its trajectory's energy.", "known_errors": ["Against 15 barriers of small molecules on Ru, Rh, Ir and NiAl, derived from measurements (three are those of functionals that match molecular beams, one of them RPBE), the mean absolute error was 0.41 eV (46% of the mean size) in rev-vdW-DF2, 0.50 (55%) in r²SCAN+rVV10, 0.35 (39%) in optB88-vdW and 0.16 (18%) in RPBE. On average rev-vdW-DF2 put the 7 from the gas 0.56 eV (77%) too low, the 5 splittings on the surface 0.29 eV (31%) too low and the 3 recombinations 0.28 eV (22%) too high. In rev-vdW-DF2, 29 differences between them of over 0.2 eV (0.87 on average) were 58% off, and 86% had the right sign. So rev-vdW-DF2 missed our pass mark (0.2 eV and 25%, with differences under 50% off and 85% right in sign). RPBE met it. Trends between faces are barely tested. No measured case had a halogen, a precursor or a large ligand, or was on Mo or a silicide.", "In all 26 whole reactions that were checked against tabulated enthalpies (of metal halides, carbonyls and RuO₄), all four methods put the way from the gaseous precursor to the film too far uphill, by a mean 1.6 to 1.9 eV a molecule (47% to 57% of the mean size). Their spread doesn't show this error, and how it's shared among the steps is unknown.", "A random 162 steps were searched again on PET-MAD alone, about three times as hard and from another seed. In rev-vdW-DF2 its top was over 0.1 eV lower (about 14% of a typical barrier) in 24, and that much higher in 11. Only 10 of the lower ones were converged saddles that lead to the products, and those were at most 0.5 eV lower.", "As a test of the program alone, VASP made r²SCAN+rVV10 single points on the same structures for 1099 steps of smaller fragments without spin. Its barriers differed from our DFT code's by a mean 0.004 eV (0.6% of their mean size), and by at most 0.03."], "outcome": "On the lowest proposed path DFT found no saddle, and its products relaxed straight back to the reactants. The path may rise further, so the barrier is a lower bound for it. The top is no stationary point: DFT relaxed it with its reacting coordinates held where PET-MAD's path was highest, and with springs on any other bond within the adsorbate that was about to part.", "top_above_the_reactants_eV": {"r²SCAN+rVV10": 2.03, "optB88-vdW": 1.95, "RPBE": 2.0}, "reaction_energy_eV": {"rev-vdW-DF2": 2.72, "r²SCAN+rVV10": 3.01, "optB88-vdW": 2.73, "RPBE": 2.72, "range": "0.29 eV, 10% of their mean size (0.29 eV without RPBE)", "signs": "agree"}, "rates": {"about": "By transition-state theory, at kT/h over the highest in free energy of the top and the two sides, with no tunnelling, diffusion or count of equivalent paths. Where two fragments meet, a constant is per site, and is to be multiplied by both coverages. The adsorbate's atoms vibrate harmonically on a rigid slab, with imaginary modes and those under 50 cm⁻¹ raised to that, which understates the entropy of what is loosely bound.", "°C": [200, 300, 400], "forward": {"rev-vdW-DF2_zero_point_change_to_the_top_eV": -0.07, "rev-vdW-DF2_prefactor_over_the_top_at_300_°C_per_s": "9.7e+12", "log10_rate_constant_per_s": {"rev-vdW-DF2": [-15.1, -10.0, -6.4], "r²SCAN+rVV10": [-18.2, -12.5, -8.5], "optB88-vdW": [-15.3, -10.1, -6.5], "RPBE": [-15.1, -10.0, -6.4], "range": [3.1, 2.5, 2.1], "range_without_RPBE": [3.1, 2.5, 2.1]}}, "backward": "In every method its free energy only falls, so it's at the theory's ceiling of kT/h, about 1e13 per s."}, "in_rev-vdW-DF2": {"apart": {"MoBr*": "Mo to 6 Mo; Br to 2 Mo", "H*": "H to 2 Mo", "Mo*": "Mo to 6 Mo", "HBr*": "Br to 2 Mo"}, "along_the_path": {"before": {"eV_against_the_top_on_the_structures_mesh": -1.64, "parting_Mo1–Br2_Å": 3.03, "forming_Br2–H3_Å": 3.41, "bonded": "Mo to 6 Mo; Br to 2 Mo; H to 3 Mo"}, "top": {"eV_against_the_top_on_the_structures_mesh": 0.0, "parting_Mo1–Br2_Å": 4.56, "forming_Br2–H3_Å": 1.66, "bonded": "Mo to 6 Mo; Br to 3 Mo; H to 3 Mo"}}, "at_the_top": {"bonds_to_the_slab_Å": {"Mo1–Mo(s)": [2.41, 2.56, 2.58, 2.91, 2.99, 3.04], "Br2–Mo(s)": [2.66, 2.74, 2.88], "H3–Mo(s)": [2.05, 2.07, 2.09]}, "own_bonds_Å": {"Br2–H3": 1.66}, "bader_charge_e": -0.75, "bader_charges_e": {"Mo1": -0.12, "Br2": -0.41, "H3": -0.23}, "work_function_eV": {"clean": 4.45, "with_it": 4.27}, "d_band_centre_of_the_bonded_atoms_when_clean_eV": -0.19, "largest_move_of_a_slab_atom_Å": 0.24, "wavenumbers_cm-1": "262i 33 87 108 113 184 211 510 1206", "structure_Å": "Mo1 0.00 0.00 0.71; Br2 -0.86 -4.31 1.91; H3 -0.54 -5.45 0.74; Mo(s) 1.17 -1.77 -1.39; Mo(s) -0.87 0.16 -1.53; Mo(s) 0.10 2.55 -0.69; Mo(s) 2.08 0.65 -0.68; Mo(s) -0.84 -2.34 0.12; Mo(s) -2.90 -0.63 0.03; Mo(s) -1.90 -4.94 -0.71; Mo(s) 1.14 -4.46 0.05; Mo(s) 0.13 -6.78 -0.73"}}, "notes": ["In rev-vdW-DF2, r²SCAN+rVV10, optB88-vdW, RPBE the top lies below the reactants or the products, so the barrier is only the rise to the higher of those."], "run_times": ["a search for a fragment's poses with the learned potential PET-MAD (68 atoms): 134 s on 16 vCPUs (AMD EPYC).", "a search for a step's saddles with the learned potential PET-MAD, 2 runs (69 atoms): 459 to 623 s each on 16 vCPUs (AMD EPYC).", "rev-vdW-DF2 search for a saddle and its ends in our DFT code, with the learned potential PET-MAD choosing the steps, 2 runs (69 atoms): 828 to 1,037 s each on 16 vCPUs (AMD EPYC, Intel Xeon).", "rev-vdW-DF2 relaxation of a slab in our DFT code (66 atoms): 29 s on 16 vCPUs (AMD EPYC).", "rev-vdW-DF2 single point on a slab in our DFT code, with a search for lower electronic states, 3 runs (66 to 69 atoms): 16 to 901 s each on 16 vCPUs (AMD EPYC, Intel Xeon).", "r²SCAN+rVV10 single point on a slab in our DFT code, with a search for lower electronic states, 2 runs (66 to 69 atoms): 117 to 141 s each on 16 vCPUs (AMD EPYC).", "optB88-vdW single point on a slab in our DFT code, with a search for lower electronic states, 2 runs (66 to 69 atoms): 36 to 49 s each on 16 vCPUs (AMD EPYC).", "RPBE single point on a slab in our DFT code, with a search for lower electronic states, 2 runs (66 to 69 atoms): 34 to 62 s each on 16 vCPUs (AMD EPYC).", "rev-vdW-DF2 force constants of an adsorbate by finite differences in our DFT code (69 atoms): 776 s on 16 vCPUs (Intel Xeon)."]}